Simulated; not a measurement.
{"formula": "Tl3US4", "space_group": "Cmmm", "property": "electric field gradients and quadrupole couplings", "method": {"name": "r²SCAN+rVV10", "program": "dft", "known_error": "In our tests on 74 crystals, none a known magnet or with a U, 83 quadrupole couplings lay typically 10% from the measured ones, but small ones can be far off, and in four salts with nearly degenerate d orbitals Fe's Mössbauer splittings were mostly 1.6 to 3 times too large."}, "notes": ["The gradients are for atoms at rest. Vzz is the tensor's principal value of largest size. A coupling is the size of eQVzz/h, for the isotope's tabulated quadrupole moment Q (Stone, IAEA, INDC(NDS)-0833, 2021). A site's number counts its element's sites in the structure's order.", "Spin–orbit coupling is left out, which can move the gradients at and beside Tl and U. In our tests it moved some heavy elements' by next to nothing, and Bi's in Bi₂Se₃ by over half.", "We haven't compared a gradient at Tl1 and Tl2 with measurement, so the known error doesn't cover it.", "The gradients are those of the magnetic state, whose order, uneven filling of the orbitals or slight distortion can give a site a gradient or an asymmetry that the structure's symmetry forbids. Where it makes a site's atoms differ, the largest is given. An NQR line leaves out the hyperfine field of that order, which would split it.", "The remaining notes are on the crystal's structure and ground state.", "A partly filled 5f shell has several states in r²SCAN, and a calculation can end in one that is up to 0.1 eV per atom above the lowest, with another gap and another ranking of the magnetic orders.", "The ground state's moments on uranium are the spins alone, without the orbital moments that spin–orbit coupling brings. The real moments on uranium, and their order, may be quite different, or they may vanish.", "r²SCAN puts the filled 5f levels of uranium too high and the empty ones too low, so the real gap may be much wider than r²SCAN's.", "The ground state's two gaps alone don't show whether spin–orbit coupling has inverted the bands.", "With spin–orbit coupling a gap in r²SCAN+rVV10 is usually too narrow, unless the bands are inverted, so it needn't be nearer the real one than the gap without.", "r²SCAN+rVV10 can choose the wrong magnetic order, or give one to a crystal that really has none."], "caution": "Some of these results are doubtful; see the notes after them.", "values": {"sites": {"Tl1": {"Vzz_1e21_V_per_m2": -7.03, "asymmetry": 0.64}, "Tl2": {"Vzz_1e21_V_per_m2": -7.76, "asymmetry": 0.78}, "U": {"Vzz_1e21_V_per_m2": null}, "S1": {"Vzz_1e21_V_per_m2": 1.44, "asymmetry": 0.45, "Vzz_axis": "along a", "isotope": "33S", "quadrupole_coupling_size_MHz": 2.41, "highest_NQR_line_MHz": 1.25}, "S2": {"Vzz_1e21_V_per_m2": 1.57, "asymmetry": 0.72, "Vzz_axis": "along a", "isotope": "33S", "quadrupole_coupling_size_MHz": 2.63, "highest_NQR_line_MHz": 1.43}}}, "structure": {"cell": {"a": 8.865, "b": 12.27, "c": 4.092}, "sites": [["Tl", "2a", 0, 0, 0], ["Tl", "4f", 0.25, 0.25, 0.5], ["U", "2b", 0.5, 0, 0], ["S", "4h", 0.2973, 0, 0.5], ["S", "4i", 0, 0.2943, 0]], "relaxed_in": "r²SCAN+rVV10", "starting_structure": "a calculated one from the Alexandria database"}, "ground_state": {"method": "r²SCAN+rVV10", "program": "dft", "energy_above_hull_meV_per_atom": 32, "magnetic_order": "antiferromagnetic"}, "notes_on_the_results": {"notes": ["In 10²¹ V/m², Vzz comes out as −28.1 (asymmetry 0.92) at U. That isn't given as a value, since the f shell may be partly filled, and this calculation can't be relied on for which of its orbitals are filled.", "By Löwdin's projections, S1's p orbital along the axis of Vzz holds 1.48 electrons, and the two across it 1.51 each on average; S2's p orbital along the axis of Vzz holds 1.48 electrons, and the two across it 1.49 each on average. These counts move charge from anions to cations, so they compare only between sites with like neighbours, and to about 0.03 electron. In our tests an imbalance of under 0.2 electron followed the gradient poorly.", "Where the asymmetry is near 1, Vzz's sign and axis say little.", "The remaining notes are on the crystal's structure and ground state.", "Another structure of this formula, one built by analogy with a form of Na₃US₄, in space group P2/c, lies 26 meV per atom below the crystal."]}, "run_times": {"this_property": ["r²SCAN+rVV10 single point with electric field gradients (16 atoms, 192 k-points, spin-polarised): 34 s on 16 vCPUs (Intel Xeon).", "r²SCAN+rVV10 single point (16 atoms, 192 k-points, spin-polarised): 70 s on 16 vCPUs (Intel Xeon).", "Together these used 28 vCPU-minutes."]}}